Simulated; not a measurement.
{"formula": "CrP", "space_group": "P6_3/mmc", "property": "magnetic ground state among collinear orders", "method": {"name": "r²SCAN", "program": "dft", "known_error": "On metals of V to Ni other than oxides and halides in our tests, it told rightly whether a magnet has a net moment or is an antiferromagnet in 82 of 96, made strong magnets' net moments 14% too large on average, and gave moments to 13 of 22 that have no magnetic order. Its competing phases and elements may have used any of our builds. Put on one zero, their energies agreed within 0.13 meV per atom in nine of ten, but about one magnetic run in fifty ended in another state."}, "notes": ["The moments are spins alone, and a site's is that within a sphere whose radius is about 0.4 of its atom's shortest bond.", "r²SCAN puts the magnetic metals Cr, Fe and Co too low in energy beside many of their compounds, so one that has been made can seem unstable, most of all where that element is among its competing phases.", "Plain r²SCAN's moments in the antiferromagnetic metals that we tested were about right where the measured ones are large, but 1 to 2 μB too high where those are about 2 μB or less. Plain r²SCAN also gives moments, small or large, to many metals that have no magnetic order."], "caution": "Some of these results are doubtful; see the notes after them.", "values": {"magnetic_order": "antiferromagnetic", "kind_of_order_is_decided_in_this_method": true, "net_moment_μB_per_formula_unit": 0.0, "site_moments_μB": {"Cr": [2.49, -2.49]}, "list_of_orders": [{"order": "the ground state's order (spins opposed in all of the Cr–Cr pairs at 2.82 Å and 2/3 at 3.45 Å)", "energy_meV_per_magnetic_atom": -63}, {"order": "spins opposed in half of the Cr–Cr pairs at 2.82 Å and 2/3 at 3.45 Å", "energy_meV_per_magnetic_atom": -44}, {"order": "spins opposed in none of the Cr–Cr pairs at 2.82 Å and 2/3 at 3.45 Å", "energy_meV_per_magnetic_atom": -12.1}, {"order": "spins opposed in all of the Cr–Cr pairs at 2.82 Å and none at 3.45 Å", "energy_meV_per_magnetic_atom": -3.6}, {"order": "parallel spins", "energy_meV_per_magnetic_atom": 0}]}, "structure": {"cell": {"a": 3.45, "c": 5.646}, "sites": [["Cr", "2a", 0, 0, 0], ["P", "2c", "1/3", "2/3", 0.25]], "relaxed_in": "r²SCAN", "starting_structure": "a guess, made by putting other elements into another crystal's structure, and relaxing or resizing it with learned potentials"}, "ground_state": {"method": "r²SCAN", "program": "dft", "energy_above_hull_meV_per_atom": 10}, "notes_on_the_results": {"notes": ["By their coarse meshes of k-points, the list's energies can be several meV off.", "The crystal lies 10 meV per atom above another structure of this formula, one from the Materials Project in space group Pnma.", "Spins are opposed in all of the Cr–Cr pairs at 2.82 Å and in 2/3 at 3.45 Å. The spins form alternating (102) layers, 2.1 Å apart.", "This is the lowest state found from 27 collinear starts. The list's distances and energies, per Cr, are from rougher runs with fewer k-points, on one structure close to the final one. With the two compared states relaxed and with the full k-points, this state lies 75 meV per Cr below parallel spins. The list leaves out further states, from +9.3 up.", "By our own fit to the orders' energies, the couplings compete. So a non-collinear order, which this search leaves out, may be lower.", "In its magnetic order, a distortion strains the crystal by up to 2.8% and shifts atoms by up to 0.05 Å, which is averaged out in the structure that is given."]}}